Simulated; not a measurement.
{"material": "amorphous Ta₇₈Ti₁₇Si₅ oxide", "family": "optical oxide films and glasses", "design": {"base": "Ta", "second": "Si", "second_percent": 5, "third": "Ti", "third_percent": 17, "fourth": null, "fourth_percent": 0}, "nominal_atomic_percent": {"O": 70.5, "Si": 1.47, "Ta": 23.01, "Ti": 5.01}, "method": "The learned potential PET-MAD-S 1.6 cooled 6 melts of about 100 atoms (starting temperature 4000 to 4400 K) at 89 to 97 K/ps, with its pressure corrected to DFT's, to 45% of their starting temperature, and then to 300 K in a few ps. r²SCAN+rVV10 then relaxed each glass's atoms and volume at 0 K. Springs kept the hot anions from pairing. So fast a quench leaves more disorder than a real glass has, and the composition may really crystallise or unmix. VASP then calculated the cells in r²SCAN+rVV10 at one k-point, without spin. A cell counts as relaxed if no force is over 0.15 eV/Å. A learned potential proposes how the ions follow a strain or a field, and directions in which it slides are pinned. That can leave one cell's modulus a fifth too high. The moduli are Voigt's averages, an upper bound. Neighbours are counted within 1.32 times the cation's usual distance to its three nearest anions, and their means are over the cations. The mean bond length averages each kind of bond's median. The formation energy is from the elements' crystals and molecules, whose runs had their own cutoff and k-meshes, with no correction. The electrons' responses are plain r²SCAN's. The spectrum is of independent electrons on a finer mesh, with the empty bands raised by HSE06's shift. Tauc's line is fitted where α is 30,000 to 200,000 per cm, and no gap is given where it ends well below the cells' lowest transitions. The index is at 633 nm, from ε∞ in a finite field, with that spectrum's dispersion.", "check_against_measurements": {"summary": "Against measurements on dense films and bulk glasses of oxides and oxynitrides, this method's mean error, and its root-mean-square error in a change, were: density 1% low and 5% (45 cases); Young's modulus 18% low and 21% (29 cases); index 1% high and 3% (34 cases); dielectric constant κ 3% low and 37% (76 cases); Tauc gap 13% low and 23% (31 cases, and 1 with no value). Over amorphous materials of all sorts, they were 1% high and 2% for 50 bond lengths, and 1% high and 13% for 53 coordination numbers. No formation energy or thermal conductivity was compared.", "properties": {"density": {"bar": "met", "least_change_taken_as_resolved": "12%"}, "Young's modulus": {"bar": "missed, with an error in a change of 21% (23% among films), against a bar of 11% and 64% for predicting no change", "least_change_taken_as_resolved": "26%"}, "refractive index": {"bar": "missed, with an error in a change of 4.1% among films, against a bar of 3.5% and 19% for predicting no change", "least_change_taken_as_resolved": "7%"}, "dielectric constant κ": {"bar": "missed, with an error in a change of 37% (45% among films), against a bar of 15% and 90% for predicting no change", "least_change_taken_as_resolved": "57%"}, "Tauc gap": {"bar": "missed, with an error in a change of 23%, against a bar of 9% and 39% for predicting no change", "least_change_taken_as_resolved": "26%"}, "mean bond length": {"bar": "missed, with an error in a change of 2.7% among films, against a bar of 2% and 22% for predicting no change", "least_change_taken_as_resolved": "4%"}, "mean coordination number": {"bar": "missed, with an error in a change of 13% (15% among films), against a bar of 10% and 69% for predicting no change", "least_change_taken_as_resolved": "17%"}}}, "density_g_per_cm3": {"mean": 6.757, "standard_error": 0.067, "cells": 6}, "youngs_modulus_gpa": {"mean": 93.655, "standard_error": 4.841, "cells": 6}, "refractive_index": {"mean": 2.122, "standard_error": 0.017, "cells": 4}, "static_dielectric_constant": {"mean": 18.932, "standard_error": 1.044, "cells": 4}, "tauc_gap_ev": {"mean": 4.401, "standard_error": 0.085, "cells": 4}, "mean_coordination": {"mean": 5.441, "standard_error": 0.067, "cells": 6}, "mean_bond_length_angstrom": {"mean": 1.929, "standard_error": 0.004, "cells": 6}, "formation_energy_ev_per_atom": {"mean": -3.05, "standard_error": 0.003, "cells": 6}, "reuss_lower_bound_on_youngs_modulus_gpa": 77.333, "neighbours": {"O": {"Si": {"number": 0.087, "median_distance_angstrom": 1.633}, "Ta": {"number": 1.832, "median_distance_angstrom": 1.949}, "Ti": {"number": 0.357, "median_distance_angstrom": 1.898}}, "Si": {"O": {"number": 4.111, "median_distance_angstrom": 1.633}}, "Ta": {"O": {"number": 5.616, "median_distance_angstrom": 1.949}}, "Ti": {"O": {"number": 5.033, "median_distance_angstrom": 1.898}}}, "spectrum": {"note": "Near and below the gap it includes the defect states that so fast a quench leaves.", "photon_energy_ev": [3.4, 3.9, 4.4, 4.9, 5.4, 5.9, 6.4, 6.9, 7.4], "epsilon_2": [0.0, 0.0, 0.038, 0.54, 2.099, 4.204, 5.455, 5.762, 5.364]}, "notes_on_the_results": {"remarks": ["HSE06's highest filled and lowest empty levels at Γ, which may be a defect's, lie 4.40, 4.54, 4.32, 4.30 eV apart in the cells. It puts the six levels on each side of the gap 1.15 eV further apart, on average, than r²SCAN does.", "Tauc's line is fitted to the cells' mean r²SCAN spectrum of independent electrons, raised by that much, where α is 30,000 to 200,000 cm⁻¹. α first reaches 10,000 cm⁻¹ at 4.55 eV and 100,000 cm⁻¹ at 5.15 eV.", "The cells' own indices are 2.106, 2.083, 2.156, 2.144, and those cells' mean density is 6.818 g/cm³."]}, "run_times": ["melt and quench on the learned potential PET-MAD-S 1.6 (with VASP's single points, to correct its pressure), 6 runs (98 to 102 atoms): 4,480 to 5,331 s each on 4 vCPUs (AMD EPYC, Intel Xeon).", "r²SCAN+rVV10 relaxation in VASP, 6 runs (98 to 102 atoms): 539 to 2,917 s each on 16 vCPUs (AMD EPYC, Intel Xeon).", "r²SCAN response to a field in VASP, 4 runs (98 to 102 atoms): 1,662 to 3,393 s each on 16 vCPUs (AMD EPYC, Intel Xeon).", "r²SCAN+rVV10 force constants in VASP, 4 runs (98 to 102 atoms): 557 to 1,284 s each on 16 vCPUs (AMD EPYC, Intel Xeon).", "r²SCAN+rVV10 elastic constants in VASP, 6 runs (98 to 102 atoms): 967 to 2,446 s each on 16 vCPUs (AMD EPYC, Intel Xeon).", "HSE06 levels in VASP, 4 runs (98 to 102 atoms): 180 to 473 s each on 16 vCPUs (AMD EPYC, Intel Xeon).", "r²SCAN optical spectrum in VASP, 4 runs (98 to 102 atoms): 637 to 1,146 s each on 16 vCPUs (AMD EPYC, Intel Xeon)."]}